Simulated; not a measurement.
{"formula": "SrMgCo2F8", "space_group": "P2/m", "property": "band gap and magnetic moments under pressure", "method": {"name": "r²SCAN+U (U = 2.3 eV on Co), from cells of slightly less and more volume with the shape and atoms relaxed, at 0 K", "program": "dft", "known_error": "In our tests of r²SCAN on nine mostly stiff crystals without moments, the gap's dE/d ln V was on average 1.0 eV from the measured one and its dE/dP 7 meV per GPa, though a soft crystal's error per GPa can be many times that, and those tests say nothing of a magnet's slopes."}, "notes": ["The remaining notes are on the crystal's structure and ground state.", "In our tests on five chlorides and bromides, the gap in r²SCAN with a U was up to 1.5 eV too narrow. We have tested no fluoride, whose gap may be several eV too narrow.", "r²SCAN+U can choose the wrong magnetic order, or give one to a crystal that really has none."], "caution": "Some of these results are doubtful; see the notes after them.", "values": {"gap_slope_with_pressure_meV_per_GPa": null, "gap_slope_with_log_volume_eV": null, "least_direct_gap_slope_with_log_volume_eV": null, "log_moment_slope_with_log_volume": 0.01, "hydrostatic_bulk_modulus_GPa": 63.5}, "structure": {"cell": {"a": 4.799, "b": 6.686, "c": 4.887, "beta": 92.13}, "sites": [["Sr", "1a", 0, 0, 0], ["Mg", "1b", 0, 0.5, 0], ["Co", "2l", 0.5, 0.2657, 0.5], ["F", "2m", 0.3681, 0, 0.7], ["F", "2n", 0.3136, 0.5, 0.714], ["F", "4o", 0.1864, 0.2878, 0.2207]], "relaxed_in": "r²SCAN+U (U = 2.3 eV on Co)", "starting_structure": "a calculated one from the Alexandria database"}, "ground_state": {"method": "r²SCAN+U", "program": "dft", "energy_above_hull_meV_per_atom": 79, "band_gap_eV": 4.03, "magnetic_order": "antiferromagnetic"}, "notes_on_the_results": {"notes": ["With 2% less and more volume (steps of 0.02 in ln V), and the shape and atoms relaxed, in the same magnetic order, the pressure changes by +1.23 and −1.31 GPa, which is a bulk modulus of 63.5 GPa. Each 1% of volume changes a by 0.55%, b by 0.12% and c by 0.33%, and the angles too.", "The r²SCAN+U gap changes by −14 meV when squeezed and by +5 meV when stretched. Those make no single slope. The squeezed side alone gives a dE/d ln V of 0.68 eV and the stretched side 0.25, and neither counts as a result.", "The least direct gap changes by −21 meV when squeezed and by +10 meV when stretched. Those make no single slope. The squeezed side alone gives a dE/d ln V of 1.07 eV and the stretched side 0.48, and neither counts as a result.", "The integral of the spin density's size, which is 0.50 μB per atom, changes by −0.02% when squeezed and by +0.02% when stretched, so d ln m/d ln V is 0.01."]}, "run_times": {"this_property": ["r²SCAN+U relaxation in a fixed cell, 9 runs (24 atoms, 120 k-points, spin-polarised): from 36 s (3 steps) to 62 s (4 steps) on 16 vCPUs, summing to 7.9 min.", "r²SCAN+U single point with band energies, 3 runs (24 atoms, 120 k-points, bands at 48 k-points, spin-polarised): 27 to 40 s each on 16 vCPUs (AMD EPYC), summing to 96 s.", "Together these used 2.5 vCPU-hours."]}}